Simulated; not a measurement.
{"formula": "La2CrGa6", "space_group": "Fm-3m", "property": "Bader charges", "method": {"name": "r²SCAN, with Bader's analysis of the density", "program": "our DFT code", "known_error": "In our tests on over 100 crystals, our DFT code's and VASP's mean charges of an element differed by 0.01 e in the median, and by about 0.3 e at most, in perchlorates, where our DFT code's match a calculation with all the electrons."}, "notes": ["A Bader charge is not an oxidation state: in a salt it's usually smaller, and in an alloy it also counts how the atoms share the space.", "Our own script averages the atoms' charges, and gives any maximum of the density on a bond between two like atoms of a non-metal or metalloid to those atoms.", "Electrons between the atoms, as in an electride, count as an atom's unless the density has a maximum there.", "The remaining notes are on the crystal's structure and ground state.", "r²SCAN puts the magnetic metals Cr, Fe and Co too low in energy beside many of their compounds, so one that has been made can seem unstable, most of all where that element is among its competing phases.", "r²SCAN can give a metal moments that are too large, or that the real one lacks, and can choose the wrong order."], "caution": "The crystal's structure or ground state is in some doubt; see the notes after the results.", "values": {"mean_charges_e": {"La": 1.42, "Cr": 0.55, "Ga": -0.57}, "mean_basin_volumes_Å3": {"La": 22.5, "Cr": 14.8, "Ga": 21.1}}, "structure": {"cell": {"a": 9.067}, "sites": [["La", "8c", 0.25, 0.25, 0.25], ["Cr", "4a", 0, 0, 0], ["Ga", "24e", 0.2897, 0, 0]], "relaxed_in": "r²SCAN", "starting_structure": "a guess, made by putting other elements into a known structure and scaling its cell"}, "ground_state": {"method": "r²SCAN", "program": "our DFT code", "energy_above_hull_meV_per_atom": 18, "magnetic_order": "antiferromagnetic"}, "notes_on_the_results": {"notes": ["The remaining notes are on the crystal's structure and ground state.", "In its magnetic order, a distortion strains the crystal by up to 0.5% and shifts atoms by up to 0.02 Å, which is averaged out in the structure that is given."]}, "run_times": {"this_property": ["Our DFT code, r²SCAN single point with Bader charges (18 atoms, 256 k-points, spin-polarised): 50 s on 16 vCPUs (AMD EPYC)."]}}